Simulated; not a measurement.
{"formula": "V5MoRu4", "space_group": "P4/mmm", "property": "magnetic ordering temperature, exchange couplings and magnons", "method": {"name": "r²SCAN linear response, with a classical Monte Carlo", "program": "The DFT code and UppASD 6.0.2"}, "notes": ["The spins are turned slightly, with all the electrons free to relax, and the energy is mapped on E = −Σ J e·e over pairs of unit vectors, so a positive J favours parallel spins.", "The Curie–Weiss temperature is much rougher than an ordering temperature, and can have the wrong sign where couplings compete.", "A coupling's neighbours are the number of such pairs that an atom of its first site has, on average.", "An element's sites are numbered as they come in the structure.", "The remaining notes are on the crystal's structure and ground state.", "r²SCAN can give a metal moments that are too large, or that the real one lacks, and can choose the wrong order."], "caution": "Some of these results are doubtful; see the notes after them.", "structure": {"cell": {"a": 3.005, "c": 15.045}, "sites": [["V", "1a", 0, 0, 0], ["V", "2g", 0, 0, 0.1992], ["V", "2g", 0, 0, 0.4004], ["Mo", "1d", 0.5, 0.5, 0.5], ["Ru", "2h", 0.5, 0.5, 0.0986], ["Ru", "2h", 0.5, 0.5, 0.298]], "relaxed_in": "r²SCAN", "starting_structure": "a calculated one from the Alexandria database"}, "values": {"curie_temperature_K": 320, "mean_field_temperature_K": 381, "curie_weiss_temperature_K": 381, "model_keeps_the_order": true, "magnon_bandwidth_meV": 516, "mean_spins_with_what_they_induce_μB": {"V1": 0.8, "V2": 0.78}, "chief_couplings": [{"pair": "V1–V2", "distance_Å": 3.0, "neighbours": 2, "J_meV": 15.3}, {"pair": "V1–V2", "distance_Å": 4.24, "neighbours": 8, "J_meV": -1.8}, {"pair": "V1–V2", "distance_Å": 5.2, "neighbours": 8, "J_meV": 3.3}, {"pair": "V1–V1", "distance_Å": 3.0, "neighbours": 4, "J_meV": 12.3}, {"pair": "V1–V1", "distance_Å": 4.25, "neighbours": 4, "J_meV": -2.3}, {"pair": "V2–V2", "distance_Å": 3.0, "neighbours": 4, "J_meV": 14.4}, {"pair": "V2–V2", "distance_Å": 4.25, "neighbours": 4, "J_meV": -1.8}, {"pair": "V2–V2", "distance_Å": 10.0, "neighbours": 4, "J_meV": 0.46}]}, "ground_state": {"method": "r²SCAN", "program": "dft", "energy_above_hull_meV_per_atom": 22, "magnetic_order": "ferromagnetic"}, "notes_on_the_results": {"notes": ["In this calculation it is a metal. The moments on V3 (0.24 μB), Mo (0.17 μB), Ru1 (0.12 μB) and Ru2 (0.14 μB) count as induced, and not as spins. Induced moments are by Hirshfeld's partitioning.", "All of one atom's couplings add up to: V1 +103, V2 +96.4 meV. The model fades them out between 12 and 24 Å, and each sum is of the faded ones, though the chief couplings are given whole.", "In the model this order is stable against every small turn, so no spiral, canting or other order lies lower.", "Moments this small change their size as they turn, which the model leaves out, so the temperatures may be wrong by a factor of two or more.", "The magnons are from linear spin-wave theory without anisotropy, and the stiffness D of ħω = Dq² is 1330 meV Å². That is an exchange stiffness A of 9.2 pJ/m. But the long waves depend too much on distant couplings for that to be given as a value. The higher magnons would be broadened by the electrons' spin flips. The model holds these small moments at a fixed size, so its magnons may be far off.", "The response is on a k-mesh of 648 points, with a smearing of 0.1 eV.", "A metal's distant couplings converge slowly. In our test on 142 metals of up to 16 atoms, by the force theorem, a k-mesh 1.5 times as fine, with the couplings faded out by 36 Å, changed the mean-field temperature by a median 1%. It changed those stiffnesses and magnon speeds that we would give as values by a median 3%, and one in ten by over 14%, and it reversed the order's stability against small turns in 9 of the metals."]}, "run_times": {"this_property": ["r²SCAN single point (10 atoms, 100 k-points, spin-polarised, light settings): 12 s on 4 vCPUs (AMD EPYC).", "r²SCAN single point with exchange couplings (10 atoms, 648 k-points, spin-polarised): 14 min on 8 vCPUs (Intel Xeon).", "UppASD, classical Heisenberg Monte Carlo temperature scan with the model's ground state and spin waves (3 spins and 1,912 couplings per cell, supercells of some thousands of spins): 7.1 min on 4 vCPUs (AMD EPYC).", "Together these used 2.3 vCPU-hours."]}}